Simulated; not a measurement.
{"formula": "Na4La3BiS8", "space_group": "R-3m", "property": "spin–orbit splittings at the band edges", "method": {"name": "r²SCAN with spin–orbit coupling", "program": "dft", "known_error": "In our tests on 11 semiconductors with no atom heavier than tellurium, r²SCAN's split-off energies were typically 5% under the measured ones (in Carrier and Wei, arXiv:cond-mat/0403409), while its gaps are usually too narrow, and its spin splittings have had only one test against measurement (Sakano et al., arXiv:1205.3005)."}, "notes": ["The bands, and so the gap, were made self-consistent with spin–orbit coupling, with no atom moved.", "The crystal has an inversion, which with time reversal keeps every level twofold, so no band's spins are split.", "Coordinates of k are in the reciprocal axes of the conventional cell.", "The remaining notes are on the crystal's structure and ground state.", "Without spin–orbit coupling, the gap in r²SCAN+rVV10 of a compound of Pb, Bi or Po can be far wider than the real one, as it is in PbTe and Bi₂Te₃.", "With spin–orbit coupling a gap in r²SCAN+rVV10 is usually too narrow, so it needn't be nearer the real one than the gap without."], "values": {"r²SCAN_gap_without_the_coupling_eV": 2.78, "r²SCAN_gap_with_the_coupling_eV": 2.4, "valence_top_at": "zone-boundary point k = (0, 0.5, 1)", "conduction_bottom_at": "Γ", "valence_spin_splitting_meV": 0, "valence_spin_splitting_coefficient_α_eV_Å": 0, "conduction_spin_splitting_meV": 0, "conduction_spin_splitting_coefficient_α_eV_Å": 0}, "structure": {"cell": {"a": 8.325, "c": 19.748}, "sites": [["Na", "3a", 0, 0, 0], ["Na", "9e", 0.5, 0, 0], ["La", "9d", 0.5, 0, 0.5], ["Bi", "3b", 0, 0, 0.5], ["S", "6c", 0, 0, 0.2465], ["S", "18h", 0.1643, 0.8357, 0.5799]], "relaxed_in": "r²SCAN+rVV10", "starting_structure": "a calculated one from the Alexandria database"}, "ground_state": {"method": "r²SCAN+rVV10", "program": "dft", "energy_above_hull_meV_per_atom": 1, "magnetic_order": "none"}, "notes_on_the_results": {"notes": ["Without the coupling, neither edge is a threefold level that lies clear of the other bands, so no split-off energy is given."]}, "run_times": {"this_property": ["r²SCAN single point, 2 runs (16 atoms): 11 s (3×3×3 k-mesh) and 19 s (98 k-points) on 4 vCPUs (Intel Xeon).", "r²SCAN single point with band energies, 2 runs (16 atoms, 3×3×3 k-mesh): 10 s (bands at 36 k-points) and 11 s (bands at 37 k-points) on 16 vCPUs (Intel Xeon).", "r²SCAN single point with band energies (16 atoms, 3×3×3 k-mesh, bands at 8 k-points): 16 s on 4 vCPUs (Intel Xeon).", "r²SCAN+SOC single point with band energies (16 atoms, 3×3×3 k-mesh, with a search for the band edges over many further k-points): 8 s on 16 vCPUs (Intel Xeon).", "Together these used 11 vCPU-minutes."]}}